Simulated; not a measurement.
{"formula": "Ag3Sb", "space_group": "Pmm2", "property": "optical response and colour of a metal", "method": {"name": "r²SCAN", "program": "dft", "known_error": "In our tests on 21 metals, its reflectance near 633 nm missed the measured one by 4 percentage points in the median, but by 19 to 28 in copper, TiN and AuAl₂, and in an earlier test by 38 in VN."}, "notes": ["The spectrum is that of independent particles, without local fields or spin–orbit coupling. The free electrons' damping isn't calculated, but taken as 0.1 eV. The transitions between bands are smeared by 0.1 eV, and their lifetimes, which would smooth peaks and dips, are left out.", "A reflectance is a flat surface's at normal incidence, and the colour is that of its mirror reflection in daylight. They and ε are means over polarisations. The film is free-standing and has that mean ε, and the sunlight is AM1.5G. The sphere is far smaller than the wavelength, and a value for a range is a mean over photon energy.", "r²SCAN puts the filled d bands of Ag too high, so any transitions from them begin too low, in a true metal by some tenths of an eV.", "The lowest plasmon is taken as the first energy at which ε₁ rises through zero with an ε₂ under 2, or under 5 if that zero is sharp. The strongest peak of energy loss can lie far higher. Over 8 eV ε₁ often grazes zero, so the plasmon can be many eV wide, and another zero could have counted. Its energy hasn't been tested against measurement.", "The remaining notes are on the crystal's structure and ground state.", "A real form can lie above another if it is made at high pressure or temperature. DFT can also misrank two forms, as r²SCAN puts rutile above anatase, and hcp Co above bcc."], "values": {"unscreened_plasma_energy_of_free_electrons_eV": 6.27, "least_unscreened_plasma_energy_over_polarisations_eV": 5.59, "polarisation_of_plasmon_and_onset": "along a", "lowest_plasmon_eV": 10.53, "interband_onset_eV": null, "reflectance_percent": {"450 nm": 59, "550 nm": 65, "633 nm": 66, "650 nm": 67}, "permittivity_at_633_nm": {"ε1": -7.9, "ε2": 19}, "interband_ε2": {"0.5 eV": 71, "0.75 eV": 36, "1 eV": 30, "1.25 eV": 36, "1.5 eV": 22, "2 eV": 18, "3 eV": 11, "5 eV": 5.2}, "plasmonic_quality_−ε1/ε2_at_633_nm": 0.42, "colour_CIELAB": {"L*": 84, "a*": -1, "b*": 4, "C*": 4}, "sunlight_absorbed_by_an_opaque_piece_percent": 31, "daylight_through_a_10_nm_film_percent": 23, "width_of_hyperbolic_range_eV": 0.0, "absorption_of_a_small_sphere_in_water_um2_per_um3": {"400 to 700 nm": 17, "700 to 1350 nm": 4.2}, "mean_interband_ε2_from_800_to_2500_nm": 37}, "structure": {"cell": {"a": 3.261, "b": 4.681, "c": 5.165}, "sites": [["Ag", "1a", 0, 0, 0], ["Ag", "1b", 0, 0.5, 0.329], ["Ag", "1c", 0.5, 0, 0.4712], ["Sb", "1d", 0.5, 0.5, 0.82]], "relaxed_in": "r²SCAN", "starting_structure": "a calculated one from the Materials Project"}, "ground_state": {"method": "r²SCAN", "program": "dft", "energy_above_hull_meV_per_atom": 115, "magnetic_order": "none"}, "notes_on_the_results": {"notes": ["The free electrons' plasma energy is 6.27 eV (7.0 along a, 6.1 along b and 5.6 along c). The plasmon is given for light polarised along a, where the crystal conducts best. With the transitions between bands, the lowest plasmon lies at 10.53 eV, where that polarisation's ε₁ rises through zero and ε₂, with the free electrons' part, is 1.3.", "Up to 8 eV, the mean ε₂ of the transitions between bands has a local peak of 72 at 0.5 eV. For light polarised along a, the ε₂ of the transitions between bands is already over 1 at 0.3 eV, the lowest energy that is looked at, so no onset is given. A clear window, in which it stays under 1 just above the plasmon, is looked for only where the plasmon lies under 5 eV.", "At 633 nm, by axis, ε is −14 + 11i along a, −9.3 + 18i along b and −0.27 + 28i along c. Depending on the polarisation, it reflects 75% along a, 64% along b and 59% along c, a contrast of 16 points.", "The absorption of a small sphere of it in water has no strong, clear peak between 0.5 and 5 eV, but rises to 105 μm² per μm³ by 5 eV. The sphere's plasmon needs ε₁ near −3.5 and a small ε₂.", "From 1.48 eV to 1.95 eV, ε₁ is negative for one polarisation and positive for another. But to count as hyperbolic it has to be larger in size than ε₂ in both, and no such range is 0.05 eV wide. Within that stretch it comes nearest at 1.76 eV, where ε is −24 + 12i along a, −12 + 19i along b and 2.9 + 24i along c.", "The remaining notes are on the crystal's structure and ground state.", "Another structure of this formula, a measured one (COD 1510041) in space group Pmmn, lies 70 meV per atom below the crystal."]}, "run_times": {"this_property": ["r²SCAN single point with independent-particle optics (4 atoms, 756 k-points, 24 empty bands): 18 min on 4 vCPUs (AMD EPYC)."]}}